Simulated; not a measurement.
{"formula": "BaBi2F12", "space_group": "P1", "property": "one free layer's structure and bands, and the energy to peel it off the crystal", "method": {"name": "r²SCAN+rVV10, with HSE06 for the gap that is marked so", "program": "dft", "known_error": "In our tests its exfoliation energies lay within the wide scatter of measurements for three crystals and 35% under the one measurement for a fourth, the gaps of 11 monolayers were on average a fifth narrower than tunnelling spectra give on a substrate (which itself narrows them), and the ionisation energies of three dichalcogenides were within 0.15 eV of the usual values on a substrate, so that with the narrow gaps their affinities came out 0.4 to 0.6 eV too large, while wide-gap BN's ionisation energy was 1.5 eV too small. Those tests were all without HSE06."}, "notes": ["Energies are for each Å² that the layer has in the crystal.", "Here k is in the reciprocal vectors of the layer's cell.", "The layer's other figures leave out spin–orbit coupling.", "The shortest contact between the crystal's layers is F–F.", "The layer was relaxed with about 14 Å of vacuum between its images, keeping its symmetry, and wasn't tested for distortions or unstable vibrations. Its cell is converged to about 0.3% by its stress, with any steps made between relaxations in fixed cells.", "The space group and the ground state are the bulk crystal's, as are the sizes of the errors in the later notes, though their warnings about the method hold for the layer too.", "The remaining notes are on the crystal's structure and ground state.", "The gap of a halide in r²SCAN+rVV10 is typically 25 to 35% too narrow, by our tests."], "caution": "Some of these results are doubtful; see the notes after them.", "structure": {"free_layer": {"layer_group_in_its_standard_setting": "c211", "cell": {"a": 4.898, "b": 5.498, "gamma": 116.45}, "columns": ["element", "x", "y", "height_Å"], "atoms": [["Ba", 0.026, 0.0519, 0.0], ["Bi", 0.437, 0.6466, -2.632], ["Bi", 0.2095, 0.6466, 2.632], ["F", 0.3432, 0.8013, -4.227], ["F", 0.4624, 0.3434, -3.572], ["F", 0.8914, 0.8782, -2.628], ["F", 0.008, 0.4135, -2.018], ["F", 0.4442, 0.9475, -1.39], ["F", 0.5302, 0.516, -0.83], ["F", 0.9858, 0.516, 0.83], ["F", 0.5033, 0.9475, 1.39], ["F", 0.4055, 0.4135, 2.018], ["F", 0.9868, 0.8782, 2.628], ["F", 0.881, 0.3434, 3.572], ["F", 0.4581, 0.8013, 4.227]], "relaxed_in": "r²SCAN+rVV10"}, "bulk_crystal": {"cell": {"a": 5.146, "b": 5.701, "c": 9.095, "alpha": 96.28, "beta": 106.34, "gamma": 111.84}, "sites": [["Ba", "1a", 0, 0, 0], ["Bi", "1a", 0.1067, 0.4626, 0.6428], ["Bi", "1a", 0.4052, 0.6824, 0.2594], ["F", "1a", 0.0565, 0.5324, 0.0448], ["F", "1a", -0.0374, 0.7095, 0.7344], ["F", "1a", 0.1571, 0.3484, 0.299], ["F", "1a", 0.1838, 0.8957, 0.2893], ["F", "1a", 0.3108, 0.242, 0.6054], ["F", "1a", 0.3335, 0.7332, 0.5474], ["F", "1a", 0.4583, 0.6444, 0.8506], ["F", "1a", 0.5497, 0.4571, 0.1471], ["F", "1a", 0.5759, -0.0472, 0.1396], ["F", "1a", 0.7801, 0.8366, 0.4402], ["F", "1a", 0.7436, 0.3163, 0.4512], ["F", "1a", 0.9037, 0.206, 0.7565]], "relaxed_in": "r²SCAN+rVV10", "starting_structure": "a guess, made by putting other elements into another crystal's structure, and relaxing or resizing it with learned potentials"}}, "values": {"exfoliation_energy_meV_per_Å2": null, "exfoliation_energy_without_relaxing_the_layer_meV_per_Å2": 38.6, "layer_band_gap_eV": null, "layer_spacing_in_the_crystal_Å": 8.47, "shortest_contact_between_layers_Å": 2.64}, "ground_state": {"method": "r²SCAN+rVV10", "program": "dft", "energy_above_hull_meV_per_atom": 38, "magnetic_order": "none"}, "notes_on_the_results": {"notes": ["As the free layer relaxes it breaks or forms bonds (Ba–F goes from 4.73 to 2.99 Å), so it's no longer the crystal's layer. So the relaxed layer's figures are unreliable, and none is given as a value. Its structure is given as its runs left it.", "The layer changes its shape when it's freed, with atoms moving by up to 1.6 Å.", "The layer's gap comes out indirect, with its valence top at k = (0.5, 0) and its conduction bottom at Γ, but by under 0.1 eV, too little for the method to settle.", "In HSE06, by the DFT code, at the same positions and without spin–orbit coupling, the layer's gap is 5.20 eV, direct or nearly so. The crystal's gap in HSE06 is 4.62 eV.", "In the DFT code's r²SCAN+rVV10, the layer's gap is 3.79 eV with spin–orbit coupling and 3.75 eV without.", "The remaining notes are on the crystal's structure and ground state.", "The crystal's relaxation moved far from the starting structure.", "The crystal lies 38 meV per atom above another structure of this formula, one built by analogy with a form of AgBi₂F₁₂, in space group P-1."]}, "run_times": {"this_property": ["r²SCAN+rVV10 single point, 3 runs (15 atoms, 80 k-points): 8 to 12 s each on 16 vCPUs (AMD EPYC), summing to 29 s.", "r²SCAN+rVV10 single point, 3 runs (15 atoms, cell with vacuum): from 20 s (15 k-points) to 28 s (20 k-points) on 4 vCPUs (AMD EPYC), summing to 69 s.", "r²SCAN+rVV10 relaxation in a fixed cell, 10 runs (15 atoms, 20 k-points, cell with vacuum): from 15 s (5 steps) to 27 s (13 steps) on 16 vCPUs (AMD EPYC), summing to 3.1 min.", "r²SCAN+rVV10 single point with band energies, 4 runs (15 atoms, 25 k-points, cell with vacuum): from 16 s (bands at 24 k-points) to 28 s (bands at 56 k-points) on 16 vCPUs (AMD EPYC), summing to 86 s.", "HSE06 single point with band energies, 2 runs (15 atoms): 30 s (24 k-points, bands at 1 k-point) and 52 s (15 k-points, bands at 3 k-points, cell with vacuum) on 16 vCPUs (AMD EPYC).", "r²SCAN+rVV10+SOC single point with band energies (15 atoms, 15 k-points, bands at 11 k-points, cell with vacuum): 29 s on 16 vCPUs (AMD EPYC).", "Together these used 1.9 vCPU-hours."]}}